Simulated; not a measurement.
{"formula": "KUCl5", "space_group": "C2/c", "property": "refractive index and optical absorption", "method": {"name": "r²SCAN+U by independent particles, moved to HSE06's gap, without excitons, local fields, phonons or spin–orbit coupling", "program": "dft", "known_error": "We have no test on magnets, and in our tests on 54 other crystals with direct gaps over 1.2 eV, it missed the refractive index measured below the gap by 3% on average."}, "notes": ["In a magnet one shift for all transitions is crude, and those within an ion's own shell, which colour many such crystals, are missing. With uranium, spin–orbit coupling could lower the edge by anything from almost nothing to about 1.2 eV, and no value from this spectrum is corrected for that. If p, d or f levels of uranium form a band edge, spin–orbit coupling mixes them, which can brighten a weak or forbidden transition, though not one that parity forbids, and can shrink the spread between polarisations. r²SCAN+U misplaces the f levels of uranium, so the transitions from or to them are unreliable.", "Spin–orbit coupling, which is left out, splits a partly filled f shell, and may change the gap and this spectrum markedly.", "The onsets share the error of HSE06's gap. We have no test on such magnets, and in our tests on four magnetic dioxides of actinides HSE06 missed the measured gap by 0.3 eV on average.", "Coordinates of k are in the reciprocal axes of the conventional cell.", "The remaining notes are on the crystal's structure and ground state.", "The ground state's moments on uranium are the spins alone, without the orbital moments that spin–orbit coupling brings. The real moments on uranium, and their order, may be quite different, or they may vanish.", "In our tests on UO₂, CeO₂ and CeF₃, the gap in r²SCAN+U was about 1 to 3 eV too narrow (against the measured gaps in Chen and Kaltsoyannis, J. Phys. Chem. C 126, 11426, 2022; Lukens et al., Chemical Science, 2023; and Itoh et al., Journal of Luminescence, 2009).", "With spin–orbit coupling a gap in r²SCAN+U is usually too narrow, so it needn't be nearer the real one than the gap without.", "r²SCAN+U can choose the wrong magnetic order, or give one to a crystal that really has none."], "caution": "Some of these results are doubtful; see the notes after them.", "values": {"refractive_index_at_long_wavelengths": 1.65, "electronic_permittivity": 2.72, "refractive_index_at_589_nm": 1.68, "refractive_index_at_589_nm_by_polarisation": {"at 10° from c": 1.64, "along b": 1.69, "nearly perpendicular to the bc plane": 1.7}, "birefringence_at_long_wavelengths": 0.06, "birefringence_at_589_nm": 0.066, "abbe_number": 32, "onset_of_direct_absorption_at_1_per_μm_eV": 4.52, "onset_above_band_gap_eV": 1.15, "onset_of_direct_absorption_at_10_per_μm_eV": 4.88, "direct_absorption_at_589_nm_per_μm": 0, "efficiency_of_an_ideal_solar_cell_0.5_μm_thick_by_direct_absorption_percent": 0.1}, "structure": {"cell": {"a": 11.988, "b": 8.353, "c": 10.701, "beta": 113.47}, "sites": [["K", "4e", 0, 0.4679, 0.25], ["U", "4a", 0, 0, 0], ["Cl", "4e", 0, 0.0781, 0.25], ["Cl", "8f", 0.0763, 0.2919, 0.9994], ["Cl", "8f", 0.2192, 0.1026, 0.6213]], "relaxed_in": "r²SCAN+U (U = 1 eV on uranium)", "starting_structure": "a calculated one from the Alexandria database"}, "ground_state": {"method": "r²SCAN+U", "program": "dft", "energy_above_hull_meV_per_atom": 28, "magnetic_order": "antiferromagnetic"}, "notes_on_the_results": {"notes": ["Every transition is moved up by 1.40 eV, which makes the least direct gap 3.38 eV, as in HSE06. That is also its band gap, to within 0.02 eV.", "The transition across r²SCAN+U's least direct gap, at the zone-boundary point k = (1, 0, 0), is forbidden or nearly so: its Kane energy 2|p|²/m is under 0.01 eV. No transition at that point up to 3.0 eV higher has a mean Kane energy of 1 eV.", "Direct absorption that is under 1 per μm, but can still matter in a thick piece, begins at the least direct gap of 3.38 eV.", "Some polarisation reaches 1 per μm at 3.78 eV, but from 3.79 to 4.51 eV none does, and only at 4.54 eV do they all. The first polarisation lies along b and the last along b, 0° apart. In between, the strongest absorption falls back to 0.00 per μm, at 3.99 eV.", "Up to 10 eV, the mean ε₂, smoothed by 0.1 eV, has 5 peaks, of which the lowest in energy and the most prominent are 0.93 at 5.0 eV, 1.6 at 6.3 eV, 2.2 at 7.1 eV and 3.0 at 7.9 eV.", "A weaker band lies below the main absorption, and the onset at 1 per μm may be either's."]}, "run_times": {"this_property": ["HSE06 single point with band energies, 2 runs (14 atoms, 18 k-points, spin-polarised): 21 min (bands at 5 k-points) and 31 min (bands at 8 k-points) on 16 vCPUs (Intel Xeon).", "PBEsol+U single point, 2 runs (14 atoms, 9 k-points, spin-polarised): 19 s to 3.2 min each on 4 vCPUs (Intel Xeon).", "PBEsol+U search for the lowest filling of the orbitals (14 atoms, 9 k-points, spin-polarised, light settings): 4.5 min on 4 vCPUs (Intel Xeon).", "r²SCAN+U single point with independent-particle optics, 2 runs (14 atoms, 75 k-points, spin-polarised): 2.9 min (1 k-point for the optics, 53 empty bands) and 27 min (108 empty bands, k·p interpolation between the k-points) on 16 vCPUs (Intel Xeon).", "Together these used 22 vCPU-hours."]}}